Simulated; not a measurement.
{"material": "amorphous Hf₀.₇Ta₀.₃O₂.₁₅ on Ge", "family": "amorphous insulators on silicon, germanium and other cubic channels", "design": {"channel": "Ge", "host": "Hf", "guest": "Ta", "share": 0.3, "nitrogen": 0}, "what": "one periodic stack of amorphous Hf₀.₇Ta₀.₃O₂.₁₅ and Ge(001), with two interfaces", "formula": "Hf28Ta12Ge88O102", "method": "A stack is periodic, with two abrupt interfaces on Ge(001), and has no native oxide, interlayer, hydrogen or fixed charge. The insulator has just enough extra anions to take the electrons of the faces' cut bonds. The insulator was melted and quenched between the faces by the learned potential PET-MAD, with every mass set to 25 u, under restraints that keep the channel whole, its back bonds free of anions, the anions apart and the film unpolarised. Then r²SCAN relaxed it for up to about eight steps at one k-point, with the channel's inner planes held, and lined up the two sides by the potentials at their atoms. The insulator's edges are medians over 6 cells of the glass alone, which PET-MAD quenched and r²SCAN relaxed. They are from PBE0 with 1/ε∞ of exact exchange, in one snapshot of PET-MAD's zero-point and 300 K vibrations. The channel's edges are HSE06's at r²SCAN's lattice, with the valence edge raised as spin–orbit coupling raises r²SCAN's. The code is our DFT code, but for the channel's lattice and spin–orbit shift and the glass's ε∞, which are VASP's.", "check_against_measurements": {"summary": "This method failed its check, against internal photoemission from one group on 12 channels and photoemission from seven groups on silicon. Between channels, a change in the insulator's conduction edge over the channel's valence edge was 0.68 eV off (root mean square), where 0.5 was allowed and predicting no change gives 0.70. A change of insulator was 0.69 eV off for electrons, against 0.64, and 0.87 for holes, against 0.92. Without silica, both were about twice as far off as predicting no change. Against internal photoemission, the conduction edges of insulators other than silica lay 0.5 eV too low on silicon, on average, and 0.5 eV too high on germanium. Barriers for holes were 0.7 eV too high on average, and Al₂O₃'s and HfO₂'s on silicon 0.9 to 2.3 eV too high. Nine of the alloy channels weren't compared, SiGe among them. The channel's gap, which the barrier for electrons subtracts, is unchecked, as are the density, the permittivity and the bonds.", "properties": {}}, "caveats": ["The potential feels no long-range field, and it sets where the ions near the interface end up, and so the interface's dipole. Melting eight pairs again in r²SCAN moved their mean barriers by up to 0.7 eV, and the standard errors leave that out.", "A stack has a gap if r²SCAN gives it over 0.3 eV at its one k-point. The others are averaged in, and the mean is unsound if they are the majority.", "By our own rule, a cell is partly crystallised if its cations' strongest Bragg peak is over half a perfect crystal's. Glassy ones have 0.15 to 0.4 of it, and some lie between.", "The hybrid's gaps of these glasses can miss those of real films by about 2 eV either way. Silica's is 9.9 eV against a measured 8.9 (Afanas'ev and Stesmans, 2000)."], "against_photoemission": "This very pair wasn't compared. In the check's HfO₂ on Ge, the insulator's conduction edge over the channel's valence edge is 0.52 eV above one group's measured value, and the barrier for holes is within 0.1 eV of what follows from that group's gap of the insulator. This design may miss by another amount.", "this_stack": {"electron_barrier_ev": 2.683, "hole_barrier_ev": 2.451, "r2scan_gap_at_one_k_point_ev": 0.561}, "mean_of_all_stacks": {"electron_barrier_ev": 2.142, "hole_barrier_ev": 2.997, "percent_with_a_gap": 100.0}, "partly_crystallised": false, "strongest_bragg_peak_of_the_cations": 0.202, "mean_atom_of_the_channel_faces": {"bonds_to_insulator_anions": 1.938, "bonds_to_insulator_cations": 0.0, "bonds_along_the_face": 0.0, "share_with_under_four_bonds": 0.062}, "largest_force_left_ev_angstrom": 0.071, "quench_ps": 14.1, "structure_from_learned_potential": {"lattice_angstrom": [[11.361, 0.0, 0.0], [0.0, 11.361, 0.0], [0.0, 0.0, 31.986]], "sites_fractional": [["Ge", 0.019, 0.0022, 0.4497], ["Ge", 0.2253, 0.2213, 0.4495], ["Ge", 0.9758, 0.4782, 0.439], ["Ge", 0.2583, 0.7508, 0.4525], ["Ge", 0.4683, 0.9703, 0.4452], ["Ge", 0.7769, 0.2651, 0.4381], ["Ge", 0.5364, 0.5044, 0.4475], ["Ge", 0.7434, 0.7208, 0.445], ["Ge", 0.1287, 0.367, 0.4018], ["Ge", 0.3676, 0.1194, 0.4016], ["Ge", 0.1293, 0.8663, 0.4026], ["Ge", 0.3793, 0.6171, 0.406], ["Ge", 0.6293, 0.3707, 0.3971], ["Ge", 0.8859, 0.1137, 0.4009], ["Ge", 0.6272, 0.8703, 0.4049], ["Ge", 0.8722, 0.6199, 0.3951], ["Ge", 0.0011, 0.2475, 0.356], ["Ge", 0.2455, 0.9969, 0.3559], ["Ge", 0.0008, 0.7511, 0.3562], ["Ge", 0.2526, 0.4986, 0.3585], ["Ge", 0.4957, 0.2457, 0.357], ["Ge", 0.7487, 0.9974, 0.3581], ["Ge", 0.5008, 0.7469, 0.3583], ["Ge", 0.7471, 0.4974, 0.3526], ["Ge", 0.125, 0.125, 0.3108], ["Ge", 0.375, 0.375, 0.3108], ["Ge", 0.125, 0.625, 0.3108], ["Ge", 0.375, 0.875, 0.3108], ["Ge", 0.625, 0.125, 0.3108], ["Ge", 0.875, 0.375, 0.3108], ["Ge", 0.625, 0.625, 0.3108], ["Ge", 0.875, 0.875, 0.3108], ["Ge", 0.0, 0.0, 0.2664], ["Ge", 0.25, 0.25, 0.2664], ["Ge", 0.0, 0.5, 0.2664], ["Ge", 0.25, 0.75, 0.2664], ["Ge", 0.5, 0.0, 0.2664], ["Ge", 0.75, 0.25, 0.2664], ["Ge", 0.5, 0.5, 0.2664], ["Ge", 0.75, 0.75, 0.2664], ["Ge", 0.125, 0.375, 0.222], ["Ge", 0.375, 0.125, 0.222], ["Ge", 0.125, 0.875, 0.222], ["Ge", 0.375, 0.625, 0.222], ["Ge", 0.625, 0.375, 0.222], ["Ge", 0.875, 0.125, 0.222], ["Ge", 0.625, 0.875, 0.222], ["Ge", 0.875, 0.625, 0.222], ["Ge", 0.0, 0.25, 0.1776], ["Ge", 0.25, 0.0, 0.1776], ["Ge", 0.0, 0.75, 0.1776], ["Ge", 0.25, 0.5, 0.1776], ["Ge", 0.5, 0.25, 0.1776], ["Ge", 0.75, 0.0, 0.1776], ["Ge", 0.5, 0.75, 0.1776], ["Ge", 0.75, 0.5, 0.1776], ["Ge", 0.125, 0.125, 0.1332], ["Ge", 0.375, 0.375, 0.1332], ["Ge", 0.125, 0.625, 0.1332], ["Ge", 0.375, 0.875, 0.1332], ["Ge", 0.625, 0.125, 0.1332], ["Ge", 0.875, 0.375, 0.1332], ["Ge", 0.625, 0.625, 0.1332], ["Ge", 0.875, 0.875, 0.1332], ["Ge", 0.0014, 0.006, 0.086], ["Ge", 0.2495, 0.2528, 0.086], ["Ge", 0.999, 0.5072, 0.0902], ["Ge", 0.2553, 0.7499, 0.0877], ["Ge", 0.4928, 0.0127, 0.0882], ["Ge", 0.7522, 0.2488, 0.088], ["Ge", 0.5025, 0.4965, 0.0868], ["Ge", 0.7541, 0.7495, 0.0907], ["Ge", 0.1303, 0.3939, 0.0461], ["Ge", 0.3794, 0.1423, 0.0367], ["Ge", 0.1363, 0.8843, 0.0439], ["Ge", 0.393, 0.6342, 0.0424], ["Ge", 0.6267, 0.3689, 0.042], ["Ge", 0.8897, 0.1467, 0.0406], ["Ge", 0.6447, 0.8963, 0.0538], ["Ge", 0.8842, 0.6382, 0.0454], ["Ge", 0.9831, 0.3132, 0.9983], ["Ge", 0.2756, 0.9883, 0.9959], ["Ge", 0.0289, 0.747, 0.0004], ["Ge", 0.2433, 0.5325, 0.0005], ["Ge", 0.5342, 0.2322, 0.9863], ["Ge", 0.7469, 0.026, 0.004], ["Ge", 0.5218, 0.786, 0.0078], ["Ge", 0.7634, 0.4992, 0.0074], ["O", 0.0245, 0.998, 0.7486], ["Ta", 0.7106, 0.0548, 0.8055], ["O", 0.1839, 0.0007, 0.8496], ["O", 0.585, 0.7212, 0.6453], ["Hf", 0.7488, 0.9186, 0.9023], ["Ta", 0.9039, 0.5931, 0.5319], ["O", 0.7939, 0.7457, 0.9107], ["O", 0.9837, 0.3645, 0.6397], ["O", 0.653, 0.5302, 0.7046], ["Hf", 0.1846, 0.4106, 0.7321], ["O", 0.9388, 0.6222, 0.849], ["O", 0.9665, 0.4835, 0.5709], ["O", 0.7983, 0.6262, 0.6327], ["O", 0.1113, 0.4155, 0.7977], ["O", 0.6536, 0.9074, 0.8091], ["O", 0.032, 0.7927, 0.6963], ["Ta", 0.1021, 0.5602, 0.8383], ["Hf", 0.3916, 0.4492, 0.6227], ["O", 0.7994, 0.4913, 0.7972], ["O", 0.1056, 0.1308, 0.6711], ["O", 0.5543, 0.5076, 0.5901], ["O", 0.0535, 0.2632, 0.5535], ["O", 0.1992, 0.8395, 0.7692], ["Hf", 0.317, 0.6213, 0.8965], ["Hf", 0.4227, 0.2054, 0.7773], ["O", 0.4983, 0.0455, 0.492], ["Hf", 0.4087, 0.7684, 0.655], ["O", 0.2735, 0.4709, 0.8639], ["O", 0.585, 0.8192, 0.8827], ["O", 0.0703, 0.3064, 0.9544], ["O", 0.2775, 0.4982, 0.9472], ["O", 0.5002, 0.6283, 0.7772], ["O", 0.7217, 0.9587, 0.489], ["Ta", 0.6294, 0.3681, 0.6986], ["Ta", 0.9241, 0.3172, 0.5826], ["O", 0.6, 0.82, 0.9595], ["O", 0.7267, 0.0618, 0.7468], ["O", 0.1308, 0.6339, 0.989], ["O", 0.7159, 0.5273, 0.889], ["O", 0.2963, 0.759, 0.7035], ["O", 0.0493, 0.2839, 0.7254], ["Ta", 0.8667, 0.6648, 0.7895], ["Hf", 0.0093, 0.9762, 0.8138], ["O", 0.1216, 0.1134, 0.4649], ["Ta", 0.2189, 0.0243, 0.6396], ["O", 0.5184, 0.3611, 0.6563], ["O", 0.2627, 0.0115, 0.6995], ["O", 0.0528, 0.4305, 0.8733], ["O", 0.1111, 0.9135, 0.6249], ["Hf", 0.032, 0.2859, 0.8315], ["O", 0.2696, 0.2768, 0.4975], ["O", 0.9023, 0.8382, 0.7829], ["Hf", 0.5578, 0.7527, 0.8197], ["Ta", 0.7504, 0.4215, 0.847], ["O", 0.8848, 0.1764, 0.6172], ["O", 0.0895, 0.541, 0.7023], ["O", 0.1401, 0.222, 0.8744], ["Ta", 0.6449, 0.0904, 0.5167], ["O", 0.7757, 0.2935, 0.6898], ["O", 0.6735, 0.5843, 0.9746], ["O", 0.4549, 0.0362, 0.8998], ["O", 0.8692, 0.0846, 0.8184], ["Ta", 0.6148, 0.9801, 0.7097], ["O", 0.0728, 0.8166, 0.8415], ["O", 0.0464, 0.6337, 0.7827], ["O", 0.0042, 0.8012, 0.9509], ["O", 0.4891, 0.0593, 0.7385], ["O", 0.3048, 0.2435, 0.9282], ["Hf", 0.6374, 0.6584, 0.9208], ["Hf", 0.447, 0.871, 0.9231], ["O", 0.3649, 0.8645, 0.4625], ["O", 0.8632, 0.4029, 0.9806], ["O", 0.4142, 0.3845, 0.7968], ["O", 0.216, 0.423, 0.5939], ["Hf", 0.9408, 0.2206, 0.679], ["O", 0.2976, 0.0653, 0.776], ["O", 0.3935, 0.1917, 0.8477], ["Hf", 0.1565, 0.1257, 0.7377], ["O", 0.5529, 0.2922, 0.741], ["O", 0.7233, 0.6976, 0.8159], ["O", 0.3199, 0.8058, 0.8881], ["O", 0.9146, 0.9281, 0.5872], ["O", 0.5779, 0.1535, 0.8105], ["O", 0.8397, 0.8429, 0.6569], ["O", 0.5331, 0.4253, 0.4943], ["Hf", 0.9755, 0.7578, 0.8916], ["O", 0.6779, 0.0722, 0.8744], ["O", 0.454, 0.6729, 0.9337], ["O", 0.4091, 0.3451, 0.5709], ["Hf", 0.2755, 0.1077, 0.8906], ["Ta", 0.3833, 0.5404, 0.8031], ["Hf", 0.9025, 0.8959, 0.7187], ["Hf", 0.8041, 0.0155, 0.6239], ["O", 0.7731, 0.3306, 0.5614], ["O", 0.7157, 0.8459, 0.7204], ["O", 0.9649, 0.9473, 0.4956], ["O", 0.282, 0.2629, 0.7404], ["O", 0.8, 0.9805, 0.9556], ["O", 0.3986, 0.881, 0.9871], ["O", 0.7479, 0.5539, 0.5425], ["O", 0.415, 0.8542, 0.8019], ["O", 0.9004, 0.9181, 0.8726], ["Hf", 0.8281, 0.882, 0.5321], ["O", 0.8319, 0.7307, 0.4904], ["O", 0.7329, 0.0312, 0.5642], ["O", 0.4659, 0.6176, 0.8546], ["O", 0.643, 0.0254, 0.6557], ["O", 0.0912, 0.6536, 0.6245], ["O", 0.847, 0.6596, 0.7318], ["Hf", 0.1127, 0.4924, 0.6395], ["O", 0.8703, 0.3761, 0.4595], ["O", 0.0066, 0.5526, 0.4862], ["O", 0.5734, 0.2001, 0.5531], ["O", 0.3493, 0.9163, 0.6302], ["Hf", 0.7249, 0.684, 0.6853], ["Hf", 0.5896, 0.3729, 0.5495], ["Hf", 0.1465, 0.697, 0.7304], ["O", 0.2537, 0.6558, 0.8278], ["O", 0.1291, 0.6445, 0.8933], ["Hf", 0.986, 0.7905, 0.6233], ["O", 0.881, 0.0501, 0.6836], ["O", 0.4933, 0.8595, 0.7057], ["O", 0.8657, 0.3092, 0.8536], ["O", 0.7114, 0.2118, 0.4841], ["Hf", 0.2474, 0.8445, 0.8304], ["O", 0.2719, 0.5538, 0.7562], ["O", 0.2493, 0.1372, 0.5972], ["Hf", 0.354, 0.917, 0.7429], ["Ta", 0.545, 0.1823, 0.8755], ["O", 0.2517, 0.998, 0.9419], ["O", 0.6157, 0.3284, 0.8542], ["Hf", 0.2421, 0.2767, 0.5592], ["O", 0.5491, 0.249, 0.9308], ["Hf", 0.1886, 0.3628, 0.9131], ["O", 0.6324, 0.6212, 0.4613], ["O", 0.0812, 0.1498, 0.7975], ["O", 0.9438, 0.7278, 0.5609], ["Hf", 0.6688, 0.6481, 0.5916], ["O", 0.26, 0.4241, 0.6718], ["O", 0.6963, 0.7923, 0.5621], ["O", 0.3633, 0.6203, 0.6278], ["O", 0.6146, 0.0988, 0.9899]]}, "structure_after_r2scan": {"lattice_angstrom": [[11.361, 0.0, 0.0], [0.0, 11.361, 0.0], [0.0, 0.0, 31.986]], "sites_fractional": [["Ge", 0.0141, 0.9948, 0.4497], ["Ge", 0.2201, 0.2169, 0.4486], ["Ge", 0.9712, 0.4756, 0.4397], ["Ge", 0.2543, 0.7494, 0.462], ["Ge", 0.4657, 0.9683, 0.444], ["Ge", 0.7695, 0.2641, 0.4384], ["Ge", 0.5252, 0.505, 0.4462], ["Ge", 0.7381, 0.7178, 0.4436], ["Ge", 0.1252, 0.3662, 0.4022], ["Ge", 0.3648, 0.1176, 0.4012], ["Ge", 0.1315, 0.8564, 0.4024], ["Ge", 0.3668, 0.6236, 0.4042], ["Ge", 0.6228, 0.3697, 0.396], ["Ge", 0.8804, 0.1119, 0.4005], ["Ge", 0.6259, 0.8698, 0.4046], ["Ge", 0.8716, 0.6184, 0.3951], ["Ge", 0.9987, 0.2457, 0.3565], ["Ge", 0.2418, 0.9934, 0.3564], ["Ge", 0.9997, 0.7497, 0.3554], ["Ge", 0.2499, 0.4969, 0.3577], ["Ge", 0.4924, 0.2429, 0.356], ["Ge", 0.7463, 0.9954, 0.3572], ["Ge", 0.4984, 0.7455, 0.3585], ["Ge", 0.7452, 0.4961, 0.3531], ["Ge", 0.125, 0.125, 0.3108], ["Ge", 0.375, 0.375, 0.3108], ["Ge", 0.125, 0.625, 0.3108], ["Ge", 0.375, 0.875, 0.3108], ["Ge", 0.625, 0.125, 0.3108], ["Ge", 0.875, 0.375, 0.3108], ["Ge", 0.625, 0.625, 0.3108], ["Ge", 0.875, 0.875, 0.3108], ["Ge", 0.0, 0.0, 0.2664], ["Ge", 0.25, 0.25, 0.2664], ["Ge", 0.0, 0.5, 0.2664], ["Ge", 0.25, 0.75, 0.2664], ["Ge", 0.5, 0.0, 0.2664], ["Ge", 0.75, 0.25, 0.2664], ["Ge", 0.5, 0.5, 0.2664], ["Ge", 0.75, 0.75, 0.2664], ["Ge", 0.125, 0.375, 0.222], ["Ge", 0.375, 0.125, 0.222], ["Ge", 0.125, 0.875, 0.222], ["Ge", 0.375, 0.625, 0.222], ["Ge", 0.625, 0.375, 0.222], ["Ge", 0.875, 0.125, 0.222], ["Ge", 0.625, 0.875, 0.222], ["Ge", 0.875, 0.625, 0.222], ["Ge", 0.0, 0.25, 0.1776], ["Ge", 0.25, 0.0, 0.1776], ["Ge", 0.0, 0.75, 0.1776], ["Ge", 0.25, 0.5, 0.1776], ["Ge", 0.5, 0.25, 0.1776], ["Ge", 0.75, 0.0, 0.1776], ["Ge", 0.5, 0.75, 0.1776], ["Ge", 0.75, 0.5, 0.1776], ["Ge", 0.125, 0.125, 0.1332], ["Ge", 0.375, 0.375, 0.1332], ["Ge", 0.125, 0.625, 0.1332], ["Ge", 0.375, 0.875, 0.1332], ["Ge", 0.625, 0.125, 0.1332], ["Ge", 0.875, 0.375, 0.1332], ["Ge", 0.625, 0.625, 0.1332], ["Ge", 0.875, 0.875, 0.1332], ["Ge", 0.9993, 0.0065, 0.0868], ["Ge", 0.2475, 0.2532, 0.0859], ["Ge", 0.998, 0.5072, 0.0903], ["Ge", 0.2538, 0.7495, 0.0874], ["Ge", 0.4928, 0.0117, 0.0882], ["Ge", 0.749, 0.2487, 0.088], ["Ge", 0.5004, 0.496, 0.0874], ["Ge", 0.7542, 0.7489, 0.0909], ["Ge", 0.1229, 0.39, 0.0453], ["Ge", 0.3722, 0.1367, 0.0361], ["Ge", 0.1274, 0.8807, 0.044], ["Ge", 0.3883, 0.6279, 0.0416], ["Ge", 0.6204, 0.3667, 0.0422], ["Ge", 0.883, 0.1416, 0.0405], ["Ge", 0.6394, 0.8897, 0.053], ["Ge", 0.88, 0.6341, 0.0446], ["Ge", 0.9715, 0.3092, 0.999], ["Ge", 0.2682, 0.9804, 0.9968], ["Ge", 0.0239, 0.7421, 0.9999], ["Ge", 0.235, 0.529, 0.0006], ["Ge", 0.5262, 0.2264, 0.9871], ["Ge", 0.7396, 0.0206, 0.0041], ["Ge", 0.5131, 0.7818, 0.0081], ["Ge", 0.7548, 0.4969, 0.008], ["O", 0.0042, 0.9887, 0.7477], ["Ta", 0.6889, 0.0441, 0.8042], ["O", 0.1643, 0.9883, 0.8502], ["O", 0.5651, 0.7165, 0.6436], ["Hf", 0.7295, 0.9088, 0.9027], ["Ta", 0.8909, 0.5892, 0.5325], ["O", 0.7745, 0.7361, 0.9112], ["O", 0.9669, 0.3575, 0.6394], ["O", 0.6281, 0.5221, 0.7029], ["Hf", 0.1655, 0.4017, 0.7307], ["O", 0.9171, 0.6096, 0.849], ["O", 0.9505, 0.4796, 0.5721], ["O", 0.7765, 0.6188, 0.6315], ["O", 0.0917, 0.4059, 0.7977], ["O", 0.6255, 0.8986, 0.8067], ["O", 0.0105, 0.7853, 0.6958], ["Ta", 0.0813, 0.549, 0.8382], ["Hf", 0.3731, 0.4416, 0.6217], ["O", 0.777, 0.4821, 0.7967], ["O", 0.0867, 0.124, 0.6706], ["O", 0.5351, 0.505, 0.5885], ["O", 0.0363, 0.2585, 0.5525], ["O", 0.1761, 0.8302, 0.7693], ["Hf", 0.2978, 0.6113, 0.8971], ["Hf", 0.4021, 0.1954, 0.7767], ["O", 0.4894, 0.0425, 0.4914], ["Hf", 0.3879, 0.7607, 0.6546], ["O", 0.2537, 0.461, 0.8643], ["O", 0.5654, 0.8084, 0.8824], ["O", 0.0536, 0.2946, 0.9541], ["O", 0.2614, 0.486, 0.9474], ["O", 0.4807, 0.6166, 0.7777], ["O", 0.7164, 0.9623, 0.4872], ["Ta", 0.6084, 0.3591, 0.6973], ["Ta", 0.9075, 0.3115, 0.5825], ["O", 0.5842, 0.8138, 0.9587], ["O", 0.708, 0.0497, 0.7455], ["O", 0.1422, 0.6471, 0.9874], ["O", 0.6961, 0.517, 0.8896], ["O", 0.2735, 0.7505, 0.703], ["O", 0.0294, 0.2756, 0.7253], ["Ta", 0.8453, 0.6538, 0.7886], ["Hf", 0.9884, 0.9641, 0.8128], ["O", 0.1185, 0.1054, 0.4619], ["Ta", 0.202, 0.0189, 0.6395], ["O", 0.5017, 0.3508, 0.6537], ["O", 0.2434, 0.0036, 0.6993], ["O", 0.034, 0.4194, 0.8737], ["O", 0.0938, 0.9096, 0.6243], ["Hf", 0.0143, 0.276, 0.8314], ["O", 0.2577, 0.2709, 0.4974], ["O", 0.8815, 0.8276, 0.7815], ["Hf", 0.5367, 0.7429, 0.8198], ["Ta", 0.7326, 0.4127, 0.8471], ["O", 0.8664, 0.1706, 0.6164], ["O", 0.0715, 0.5334, 0.701], ["O", 0.1263, 0.213, 0.8734], ["Ta", 0.6342, 0.0897, 0.5162], ["O", 0.7559, 0.2868, 0.689], ["O", 0.6607, 0.5795, 0.9754], ["O", 0.4391, 0.025, 0.8989], ["O", 0.8472, 0.0696, 0.8176], ["Ta", 0.5927, 0.9695, 0.709], ["O", 0.0506, 0.8038, 0.8411], ["O", 0.0241, 0.6221, 0.7823], ["O", 0.9864, 0.7913, 0.9507], ["O", 0.469, 0.0482, 0.7389], ["O", 0.2858, 0.2294, 0.929], ["Hf", 0.6193, 0.6483, 0.9211], ["Hf", 0.426, 0.861, 0.9234], ["O", 0.3676, 0.8594, 0.4608], ["O", 0.8554, 0.4024, 0.9808], ["O", 0.3943, 0.3734, 0.7974], ["O", 0.1994, 0.4167, 0.5931], ["Hf", 0.9215, 0.2147, 0.6784], ["O", 0.2766, 0.0559, 0.7757], ["O", 0.376, 0.1794, 0.8477], ["Hf", 0.1359, 0.117, 0.7374], ["O", 0.5296, 0.283, 0.7391], ["O", 0.7032, 0.6903, 0.8158], ["O", 0.2995, 0.7941, 0.8882], ["O", 0.8977, 0.9235, 0.5872], ["O", 0.5601, 0.1476, 0.81], ["O", 0.8203, 0.8364, 0.6558], ["O", 0.5197, 0.4269, 0.493], ["Hf", 0.9542, 0.7457, 0.8915], ["O", 0.6597, 0.0605, 0.8732], ["O", 0.4352, 0.6647, 0.9345], ["O", 0.3925, 0.3399, 0.5694], ["Hf", 0.2592, 0.0963, 0.89], ["Ta", 0.3626, 0.5293, 0.8033], ["Hf", 0.8804, 0.8898, 0.7177], ["Hf", 0.7851, 0.0089, 0.6238], ["O", 0.7565, 0.3291, 0.5615], ["O", 0.6945, 0.8358, 0.719], ["O", 0.9599, 0.9409, 0.4956], ["O", 0.262, 0.254, 0.7401], ["O", 0.7854, 0.9758, 0.9548], ["O", 0.3888, 0.8728, 0.9889], ["O", 0.7338, 0.5511, 0.5416], ["O", 0.3912, 0.8413, 0.8017], ["O", 0.8797, 0.9062, 0.8727], ["Hf", 0.815, 0.879, 0.5315], ["O", 0.8211, 0.7275, 0.4901], ["O", 0.7169, 0.0265, 0.5637], ["O", 0.4438, 0.6076, 0.8549], ["O", 0.6235, 0.0166, 0.6553], ["O", 0.0736, 0.6488, 0.624], ["O", 0.8238, 0.6477, 0.7311], ["Hf", 0.0944, 0.4872, 0.6382], ["O", 0.8638, 0.374, 0.4587], ["O", 0.9966, 0.548, 0.4876], ["O", 0.5596, 0.1978, 0.5521], ["O", 0.3309, 0.9085, 0.6298], ["Hf", 0.7029, 0.6744, 0.6841], ["Hf", 0.5721, 0.3704, 0.5487], ["Hf", 0.1243, 0.6893, 0.7299], ["O", 0.2317, 0.644, 0.8276], ["O", 0.1084, 0.6336, 0.8933], ["Hf", 0.9697, 0.7865, 0.6234], ["O", 0.8626, 0.044, 0.6826], ["O", 0.4714, 0.848, 0.7058], ["O", 0.8466, 0.2987, 0.8528], ["O", 0.6995, 0.2134, 0.4836], ["Hf", 0.2252, 0.8318, 0.8308], ["O", 0.2516, 0.5431, 0.7564], ["O", 0.2337, 0.1331, 0.5973], ["Hf", 0.3321, 0.9066, 0.743], ["Ta", 0.5286, 0.1716, 0.8752], ["O", 0.2468, 0.9819, 0.9422], ["O", 0.5981, 0.3195, 0.8549], ["Hf", 0.2246, 0.2708, 0.5587], ["O", 0.5345, 0.2373, 0.9314], ["Hf", 0.1718, 0.3507, 0.9131], ["O", 0.6245, 0.6194, 0.4574], ["O", 0.0592, 0.1387, 0.7975], ["O", 0.9307, 0.7238, 0.5611], ["Hf", 0.65, 0.645, 0.59], ["O", 0.2415, 0.4146, 0.671], ["O", 0.6825, 0.7889, 0.5602], ["O", 0.3434, 0.6119, 0.6279], ["O", 0.6067, 0.0948, 0.9925]]}, "definitions": "The barrier for holes is the channel's valence edge less the insulator's, and that for electrons is the insulator's conduction edge less the channel's. By our own rule, the glass's valence edge passes over one filled level for every 20 anions, which in oxides usually puts it 0.2 to 0.7 eV under the highest, and with nitrogen can put it further. Its conduction edge passes over up to as many empty levels that are spread over fewer than ten atoms.", "run_times": ["r²SCAN and HSE06 on the channel's crystal in our DFT code (8 atoms): 44 s on 16 vCPUs (Intel Xeon).", "melt, quench and vibrations of the glass with PET-MAD, 6 runs (104 atoms): 1,465 to 3,469 s each on 4 vCPUs (AMD EPYC, Intel Xeon).", "r²SCAN relaxation of the glass in our DFT code, 6 runs (104 atoms): 164 to 480 s each on 16 vCPUs (AMD EPYC).", "levels of the glass in our DFT code, once with HSE06 and twice with dielectric-dependent PBE0, 6 runs (104 atoms): 425 to 805 s each on 16 vCPUs (AMD EPYC, Intel Xeon).", "melt and quench of the insulator on the channel with PET-MAD, 10 runs (230 atoms): 439 to 1,492 s each on 16 vCPUs (AMD EPYC, Intel Xeon).", "r²SCAN relaxation of the stack in our DFT code, 10 runs (230 atoms): 470 to 697 s each on 16 vCPUs (AMD EPYC, Intel Xeon)."]}